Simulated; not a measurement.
{"formula": "YSc2Sn", "space_group": "Cmcm", "property": "Bader charges", "method": {"name": "r²SCAN, with Bader's analysis of the density", "program": "our DFT code", "known_error": "In our tests on over 100 crystals, our DFT code's and VASP's mean charges of an element differed by 0.01 e in the median, and by about 0.3 e at most, in perchlorates, where our DFT code's match a calculation with all the electrons."}, "notes": ["A Bader charge is not an oxidation state: in a salt it's usually smaller, and in an alloy it also counts how the atoms share the space.", "Our own script averages the atoms' charges, and gives any maximum of the density on a bond between two like atoms of a non-metal or metalloid to those atoms.", "Electrons between the atoms, as in an electride, count as an atom's unless the density has a maximum there.", "The values leave out spin–orbit coupling.", "The remaining notes are on the crystal's structure and ground state.", "r²SCAN can give a metal moments that are too large, or that the real one lacks, and can choose the wrong order."], "caution": "Some of these results are doubtful; see the notes after them.", "structure": {"cell": {"a": 4.401, "b": 21.272, "c": 4.495}, "sites": [["Y", "4c", 0, 0.1898, 0.25], ["Sc", "4c", 0, 0.56, 0.25], ["Sc", "4c", 0, 0.945, 0.25], ["Sn", "4c", 0, 0.3401, 0.25]], "relaxed_in": "r²SCAN", "starting_structure": "a calculated one from the Alexandria database"}, "values": {"mean_charges_e": {"Y": 1.55, "Sc": null, "Sn": -2.4}, "mean_basin_volumes_Å3": {"Y": 19.0, "Sc": 19.3, "Sn": 44.3}, "electrons_outside_the_atoms_per_formula_unit": null}, "ground_state": {"method": "r²SCAN", "program": "our DFT code", "energy_above_hull_meV_per_atom": 23, "magnetic_order": "antiferromagnetic"}, "notes_on_the_results": {"notes": ["The density has maxima away from the nuclei, whose 0.41 electrons per formula unit belong to no atom.", "Some are so faint that a small change of the density could remove them. Sc has +0.64 e with them and about +0.43 without, so its charge is not settled.", "The basins leave out 3% of the cell, where the density is under 0.001 electrons per bohr³ or belongs to no atom."]}, "run_times": {"this_property": ["Our DFT code, r²SCAN single point with Bader charges (16 atoms, 216 k-points, spin-polarised): 85 s on 16 vCPUs (AMD EPYC)."]}}